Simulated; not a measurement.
{"formula": "CaY2Pt9", "space_group": "R-3m", "property": "relaxed structure and formation energy", "method": {"name": "r²SCAN", "program": "our DFT code", "known_error": "On alloys and other crystals with few anions or none in our tests, it missed measured formation enthalpies by 0.05 eV per atom and volumes by 1.5% on average. Its competing phases and elements may have used any of our builds. Put on one zero, their energies agreed within 0.13 meV per atom in nine of ten, but about one magnetic run in fifty ended in another state."}, "notes": ["A learned potential took the relaxation's first steps, and DFT finished it. No distortion of lower symmetry was looked for, except any that an order of spins or orbitals brings, so the crystal may be unstable against one.", "The values with spin–orbit coupling rest on a further run, with no atom moved. All the others leave it out. In our tests on six compounds, our DFT code and VASP differed by 0.01 eV per atom on average in the coupling's effect on the formation energy.", "The hull is built from a list of measured and predicted phases of these elements, in the same method. Most of those were relaxed by a learned potential and then loosely by DFT, which in a few left the potential's cell as it was.", "In our tests the cohesive energies of 22 transition metals missed by 0.4 eV per atom on average, and a compound carries its elements' errors in proportion.", "The states at the Fermi level are averaged over about 0.1 eV.", "A label such as Pt1 counts that element's sites, in the structure's order.", "The formation energy is relative to fcc Ca, hcp Y (ferromagnetic in r²SCAN, unlike the real metal; the moments lower that metal by about 40 meV per Y atom) and fcc Pt.", "Our list of phases has no other structure of this formula, so none was compared."], "values": {"formation_energy_eV_per_atom": -0.933, "energy_above_hull_meV_per_atom": 46, "cohesive_energy_eV_per_atom": 6.05, "band_gap_eV": 0.0, "states_at_fermi_level_per_eV_per_atom": 0.75, "unenhanced_sommerfeld_coefficient_mJ_per_K2_per_mol_of_atoms": 1.77, "density_g_per_cm3": 14.85, "volume_Å3_per_atom": 18.39, "magnetic_order": "none", "formation_energy_with_spin_orbit_eV_per_atom": -0.912, "band_gap_with_spin_orbit_eV": 0.0, "states_at_fermi_level_with_spin_orbit_per_eV_per_atom": 0.71, "dimensions_of_bonding": 3, "is_polar": false, "nearest_neighbours_Å": {"Pt–Pt": 2.65, "Y–Pt": 3.04, "Ca–Pt": 3.11}, "neighbours": {"Ca": "18 Pt (6 at 3.11 and 12 at 3.51 Å) and 2 Y at 3.67 Å", "Y": "12 Pt (6 at 3.04, 3 at 3.19 and 3 at 3.26 Å), 3 Y at 3.43 Å and 1 Ca at 3.67 Å", "Pt1": "6 Pt at 2.66 Å and 6 Y at 3.19 Å [icosahedron]", "Pt2": "9 Pt (3 at 2.71, 3 at 2.76 and 3 at 3.11 Å) and 3 Ca at 3.11 Å", "Pt3": "7 Pt at 2.65 to 2.76 Å, 3 Y (2 at 3.04 and 1 at 3.26 Å) and 2 Ca at 3.51 Å [icosahedron]"}, "lowest_mixture_of_other_formulas": [{"formula": "YPt3", "space_group": "Pm-3m", "share_of_atoms": 0.667, "formation_energy_eV_per_atom": -1.057, "structure_is_from": "the Materials Project"}, {"formula": "CaPt3", "space_group": "R-3m", "share_of_atoms": 0.333, "formation_energy_eV_per_atom": -0.824, "structure_is_by_analogy": true}], "energy_above_that_mixture_meV_per_atom": 46}, "structure": {"cell": {"a": 5.385, "c": 26.368}, "sites": [["Ca", "3a", 0, 0, 0], ["Y", "6c", 0, 0, 0.1391], ["Pt", "3b", 0, 0, 0.5], ["Pt", "6c", 0, 0, 0.3327], ["Pt", "18h", 0.1643, 0.8357, 0.2481]], "relaxed_in": "r²SCAN", "before_relaxation": {"source": "a calculated one from the Alexandria database", "space_group": "R-3m", "cell": {"a": 5.435, "c": 26.458}, "sites": [["Ca", "3a", 0, 0, 0], ["Y", "6c", 0, 0, 0.139], ["Pt", "3b", 0, 0, 0.5], ["Pt", "6c", 0, 0, 0.3327], ["Pt", "18h", 0.1643, 0.8357, 0.248]]}}, "notes_on_the_results": {"notes": ["No lower state came from starting with parallel or opposed spins."]}, "run_times": {"relaxation_and_ground_state": ["The learned potential PET-MAD, first guess at the structure, which DFT may not use (12 atoms): 15 s on 4 vCPUs (Intel Xeon).", "Our DFT code, r²SCAN single point, 17 runs (12 atoms): from 13 s (49 k-points, spin-polarised) to 50 s (196 k-points, spin-polarised, light settings) on 4 vCPUs (Intel Xeon), summing to 9.0 min.", "Our DFT code, r²SCAN single point, 3 runs (12 atoms, 196 k-points, spin-polarised, light settings): 22 to 24 s each on 16 vCPUs (Intel Xeon), summing to 69 s.", "Our DFT code, r²SCAN relaxation (12 atoms, 196 k-points, 5 steps): 10 s on 16 vCPUs (Intel Xeon).", "Our DFT code, r²SCAN single point with band energies (12 atoms, 242 k-points, bands at 98 k-points): 13 s on 16 vCPUs (Intel Xeon).", "Our DFT code, r²SCAN single point with density of states (12 atoms, 108 k-points, 864-point k-mesh for the density of states): 21 s on 16 vCPUs (Intel Xeon).", "Our DFT code, r²SCAN+SOC single point with density of states (12 atoms, 108 k-points, 864-point k-mesh for the density of states): 48 s on 16 vCPUs (Intel Xeon).", "Together these used 80 vCPU-minutes."]}}